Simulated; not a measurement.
{"formula": "Rb4Pb9", "space_group": "P2_1/m", "property": "electric field gradients and quadrupole couplings", "method": {"name": "r²SCAN", "program": "dft", "known_error": "In our tests on 74 crystals, 83 quadrupole couplings of various elements lay typically 10% from the measured ones, and within 25% four times in five, though small ones can be far off."}, "notes": ["The gradients are for atoms at rest. Vzz is the tensor's principal value of largest size. A coupling is the size of eQVzz/h, for the isotope's tabulated quadrupole moment Q (Stone, IAEA, INDC(NDS)-0833, 2021). A site's number counts its element's sites in the structure's order.", "Spin–orbit coupling is left out, which can move the gradients at and beside Pb. In our tests it moved some heavy elements' by next to nothing, and Bi's in Bi₂Se₃ by over half.", "The remaining notes are on the crystal's structure and ground state.", "Without spin–orbit coupling, the gap in r²SCAN of a compound of Pb, Bi or Po can be far wider than the real one, as it is in PbTe and Bi₂Te₃."], "caution": "Some of these results are doubtful; see the notes after them.", "values": {"sites": {"Rb1": {"Vzz_1e21_V_per_m2": 3.35, "asymmetry": 0.8, "Vzz_axis": "along b", "isotope": "87Rb", "quadrupole_coupling_size_MHz": 10.8, "highest_NQR_line_MHz": 5.95}, "Rb2": {"Vzz_1e21_V_per_m2": -4.01, "asymmetry": 0.34, "Vzz_axis": "at 52° to its shortest bond (to Pb)", "isotope": "87Rb", "quadrupole_coupling_size_MHz": 13.0, "highest_NQR_line_MHz": 6.6}, "Rb3": {"Vzz_1e21_V_per_m2": -3.21, "asymmetry": 0.71, "Vzz_axis": "towards a neighbouring Pb", "isotope": "87Rb", "quadrupole_coupling_size_MHz": 10.4, "highest_NQR_line_MHz": 5.6}, "Rb4": {"Vzz_1e21_V_per_m2": 2.94, "asymmetry": 0.92, "Vzz_axis": "at 82° to its shortest bond (to Pb)", "isotope": "87Rb", "quadrupole_coupling_size_MHz": 9.49, "highest_NQR_line_MHz": 5.37}, "Rb5": {"Vzz_1e21_V_per_m2": 2.47, "asymmetry": 0.39, "Vzz_axis": "at 84° to its shortest bond (to Pb)", "isotope": "87Rb", "quadrupole_coupling_size_MHz": 7.98, "highest_NQR_line_MHz": 4.09}, "Pb1": {"Vzz_1e21_V_per_m2": 8.84, "asymmetry": 0.68}, "Pb2": {"Vzz_1e21_V_per_m2": 21.6, "asymmetry": 0.75}, "Pb3": {"Vzz_1e21_V_per_m2": -15.3, "asymmetry": 0.06}, "Pb4": {"Vzz_1e21_V_per_m2": -20.0, "asymmetry": 0.05}, "Pb5": {"Vzz_1e21_V_per_m2": 20.2, "asymmetry": 0.96}, "Pb6": {"Vzz_1e21_V_per_m2": 18.0, "asymmetry": 0.31}, "Pb7": {"Vzz_1e21_V_per_m2": 19.1, "asymmetry": 0.69}, "Pb8": {"Vzz_1e21_V_per_m2": -8.07, "asymmetry": 0.92}, "Pb9": {"Vzz_1e21_V_per_m2": 10.7, "asymmetry": 0.66}, "Pb10": {"Vzz_1e21_V_per_m2": -12.9, "asymmetry": 0.37}, "Pb11": {"Vzz_1e21_V_per_m2": -20.6, "asymmetry": 0.78}, "Pb12": {"Vzz_1e21_V_per_m2": -17.0, "asymmetry": 0.99}}}, "structure": {"cell": {"a": 9.954, "b": 13.725, "c": 16.587, "beta": 102.84}, "sites": [["Rb", "2e", 0.1279, 0.25, 0.2049], ["Rb", "2e", 0.2619, 0.25, 0.5666], ["Rb", "4f", 0.0509, -0.0018, 0.3661], ["Rb", "4f", 0.3244, 0.5992, 0.9059], ["Rb", "4f", 0.378, 0.5735, 0.2159], ["Pb", "2e", 0.4392, 0.25, 0.9243], ["Pb", "2e", 0.5164, 0.25, 0.2505], ["Pb", "2e", 0.8326, 0.25, 0.3144], ["Pb", "2e", 0.8612, 0.25, 0.5048], ["Pb", "2e", 0.9526, 0.25, 0.9713], ["Pb", "2e", 0.948, 0.25, 0.7599], ["Pb", "4f", 0.0101, 0.065, 0.8773], ["Pb", "4f", 0.237, 0.1369, 0.7848], ["Pb", "4f", 0.2498, 0.136, 0.0211], ["Pb", "4f", 0.3076, 0.5702, 0.6209], ["Pb", "4f", 0.3923, 0.1333, 0.3799], ["Pb", "4f", 0.3883, 0.6345, 0.4545]], "relaxed_in": "r²SCAN", "starting_structure": "a measured one from the Crystallography Open Database"}, "ground_state": {"method": "r²SCAN", "program": "dft", "energy_above_hull_meV_per_atom": 0, "magnetic_order": "none"}, "notes_on_the_results": {"notes": ["We haven't compared a gradient at Pb1, Pb2, Pb3, Pb4, Pb5, Pb6, Pb7, Pb8, Pb9, Pb10, Pb11 and Pb12 with measurement, so the known error doesn't cover it.", "Where the asymmetry is near 1, Vzz's sign and axis say little.", "The remaining notes are on the crystal's structure and ground state.", "Its volume ends 6% larger than in the measured structure from which it began, which is beyond the usual error.", "The ground state's band edges weren't searched for again with spin–orbit coupling, so its gap with that may be too wide."]}, "run_times": {"this_property": ["r²SCAN single point with electric field gradients (52 atoms, 24 k-points): 69 s on 16 vCPUs (Intel Xeon)."]}}